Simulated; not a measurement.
{"formula": "SrLaPt8B2", "space_group": "P6/mmm", "property": "electric field gradients and quadrupole couplings", "method": {"name": "r²SCAN", "program": "dft", "known_error": "These runs use's own PAW data, which differ from the ground state's."}, "notes": ["The gradients are for atoms at rest. Vzz is the tensor's principal value of largest size. A coupling is the size of eQVzz/h, for the isotope's tabulated quadrupole moment Q (Stone, IAEA, INDC(NDS)-0833, 2021). A site's number counts its element's sites in the structure's order.", "Spin–orbit coupling is left out, which can move the gradients at and beside Pt. In our tests it moved some heavy elements' by next to nothing, and Bi's in Bi₂Se₃ by over half."], "caution": "Some of these results are doubtful; see the notes after them.", "values": {"sites": {"Sr": {"Vzz_1e21_V_per_m2": 7.52, "asymmetry": 0.0, "isotope": "87Sr", "quadrupole_coupling_size_MHz": 55.5, "highest_NQR_line_MHz": 9.24}, "La": {"Vzz_1e21_V_per_m2": 17.7, "asymmetry": 0.0, "isotope": "139La", "quadrupole_coupling_size_MHz": 88.1, "highest_NQR_line_MHz": 18.9}, "Pt1": {"Vzz_1e21_V_per_m2": -18.0, "asymmetry": 0.0, "Vzz_axis": "along c"}, "Pt2": {"Vzz_1e21_V_per_m2": -21.4, "asymmetry": 0.83, "Vzz_axis": "at right angles to c"}, "B": {"Vzz_1e21_V_per_m2": -0.29, "asymmetry": 0.0, "isotope": "11B", "quadrupole_coupling_size_MHz": 0.286, "highest_NQR_line_MHz": 0.143}}}, "structure": {"cell": {"a": 5.512, "c": 7.594}, "sites": [["Sr", "1a", 0, 0, 0], ["La", "1b", 0, 0, 0.5], ["Pt", "2d", "1/3", "2/3", 0.5], ["Pt", "6i", 0.5, 0, 0.1987], ["B", "2c", "1/3", "2/3", 0]], "relaxed_in": "r²SCAN", "starting_structure": "a calculated one, made by putting other elements into a structure from the Materials Project or the Crystallography Open Database and relaxing it with the learned potential PET-OMat"}, "ground_state": {"method": "r²SCAN", "program": "dft", "energy_above_hull_meV_per_atom": 0, "magnetic_order": "none"}, "notes_on_the_results": {"notes": ["By Löwdin's projections in the DFT code, Pt1's d orbitals hold 9.07 electrons, and dxy + dx²−y² − (dxz + dyz)/2 − dz² is +0.13, with z along the axis of Vzz; Pt2's d orbitals hold 8.91 electrons, and dxy + dx²−y² − (dxz + dyz)/2 − dz² is +0.16, with z along the axis of Vzz. These counts move charge from anions to cations, so they compare only between sites with like neighbours, and to about 0.03 electron. A positive imbalance makes Vzz more positive, but uneven p orbitals, which aren't counted, often outweigh it.", "The gradient at Pt1 and Pt2 is what is left of large parts that cancel.", "At Sr, La and B, a coarser mesh of k-points may change the gradient by up to a quarter, or by 0.04 × 10²¹ V/m² where it is small.", "We haven't compared a gradient at Pt1 and Pt2 with measurement, so the known error doesn't cover it.", "Where the asymmetry is near 1, Vzz's sign and axis say little."]}, "run_times": {"this_property": ["r²SCAN single point with electric field gradients (12 atoms, 1,296 k-points): 90 s on 4 vCPUs (Intel Xeon).", "r²SCAN single point with electric field gradients on a coarser k-mesh as a check (12 atoms, 567 k-points): 25 s on 4 vCPUs (Intel Xeon).", "r²SCAN single point (12 atoms, 567 k-points): 31 s on 4 vCPUs (AMD EPYC).", "Together these used 9.7 vCPU-minutes."]}}